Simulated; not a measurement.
{"formula": "Zr2Pt3Ga5", "space_group": "Cmc2_1", "property": "electric field gradients and quadrupole couplings", "method": {"name": "r²SCAN", "program": "dft", "known_error": "These runs use's own PAW data, which differ from the ground state's."}, "notes": ["The gradients are for atoms at rest. Vzz is the tensor's principal value of largest size. A coupling is the size of eQVzz/h, for the isotope's tabulated quadrupole moment Q (Stone, IAEA, INDC(NDS)-0833, 2021). A site's number counts its element's sites in the structure's order.", "Spin–orbit coupling is left out, which can move the gradients at and beside Pt. In our tests it moved some heavy elements' by next to nothing, and Bi's in Bi₂Se₃ by over half."], "structure": {"cell": {"a": 4.173, "b": 24.246, "c": 6.686}, "sites": [["Zr", "4a", 0, 0.0195, 0], ["Zr", "4a", 0, 0.3275, 0.0096], ["Pt", "4a", 0, 0.1057, 0.7377], ["Pt", "4a", 0, 0.2768, 0.5261], ["Pt", "4a", 0, 0.4495, 0.7761], ["Ga", "4a", 0, 0.103, 0.3518], ["Ga", "4a", 0, 0.2072, 0.8125], ["Ga", "4a", 0, 0.2083, 0.2352], ["Ga", "4a", 0, 0.3808, 0.4839], ["Ga", "4a", 0, 0.4504, 0.1619]], "relaxed_in": "r²SCAN", "starting_structure": "a calculated one from the Alexandria database"}, "values": {"sites": {"Zr1": {"Vzz_1e21_V_per_m2": -4.93, "asymmetry": 0.59, "isotope": "91Zr", "quadrupole_coupling_size_MHz": 21.0, "highest_NQR_line_MHz": 5.94}, "Zr2": {"Vzz_1e21_V_per_m2": 4.92, "asymmetry": 0.62, "isotope": "91Zr", "quadrupole_coupling_size_MHz": 20.9, "highest_NQR_line_MHz": 5.9}, "Pt1": {"Vzz_1e21_V_per_m2": 15.2, "asymmetry": 0.38, "Vzz_axis": "at 55° to its shortest bond (to Ga)"}, "Pt2": {"Vzz_1e21_V_per_m2": 7.76, "asymmetry": 0.12, "Vzz_axis": "at 62° to its shortest bond (to Ga)"}, "Pt3": {"Vzz_1e21_V_per_m2": -4.31, "asymmetry": 0.78, "Vzz_axis": "along a"}, "Ga1": {"Vzz_1e21_V_per_m2": 10.4, "asymmetry": 0.06, "isotope": "69Ga", "quadrupole_coupling_size_MHz": 43.1, "highest_NQR_line_MHz": 21.6}, "Ga2": {"Vzz_1e21_V_per_m2": 2.32, "asymmetry": 0.69, "isotope": "69Ga", "quadrupole_coupling_size_MHz": 9.6, "highest_NQR_line_MHz": 5.17}, "Ga3": {"Vzz_1e21_V_per_m2": 5.2, "asymmetry": 0.42, "isotope": "69Ga", "quadrupole_coupling_size_MHz": 21.5, "highest_NQR_line_MHz": 11.1}, "Ga4": {"Vzz_1e21_V_per_m2": -6.74, "asymmetry": 0.12, "isotope": "69Ga", "quadrupole_coupling_size_MHz": 27.9, "highest_NQR_line_MHz": 14.0}, "Ga5": {"Vzz_1e21_V_per_m2": 3.84, "asymmetry": 0.14, "isotope": "69Ga", "quadrupole_coupling_size_MHz": 15.9, "highest_NQR_line_MHz": 7.97}}}, "ground_state": {"method": "r²SCAN", "program": "dft", "energy_above_hull_meV_per_atom": 5, "magnetic_order": "none"}, "notes_on_the_results": {"notes": ["By Löwdin's projections in the DFT code, Pt1's d orbitals hold 8.93 electrons, and dxy + dx²−y² − (dxz + dyz)/2 − dz² is −0.05, with z along the axis of Vzz; Pt2's d orbitals hold 8.96 electrons, and dxy + dx²−y² − (dxz + dyz)/2 − dz² is −0.01, with z along the axis of Vzz; Pt3's d orbitals hold 8.90 electrons, and dxy + dx²−y² − (dxz + dyz)/2 − dz² is +0.01, with z along the axis of Vzz. These counts move charge from anions to cations, so they compare only between sites with like neighbours, and to about 0.03 electron. A positive imbalance makes Vzz more positive, but uneven p orbitals, which aren't counted, often outweigh it.", "The gradient at Pt1, Pt2 and Pt3 is what is left of large parts that cancel.", "At Zr1, Zr2, Ga1, Ga2, Ga3, Ga4 and Ga5, a coarser mesh of k-points may change the gradient by up to a quarter, or by 0.04 × 10²¹ V/m² where it is small.", "We haven't compared a gradient at Pt1, Pt2 and Pt3 with measurement, so the known error doesn't cover it."]}, "run_times": {"this_property": ["r²SCAN single point with electric field gradients (20 atoms, 560 k-points): 2.4 min on 4 vCPUs (Intel Xeon).", "r²SCAN single point with electric field gradients on a coarser k-mesh as a check (20 atoms, 336 k-points): 5.1 min on 4 vCPUs (Intel Xeon).", "r²SCAN single point (20 atoms, 336 k-points): 2.2 min on 16 vCPUs (Intel Xeon).", "Together these used 66 vCPU-minutes."]}}